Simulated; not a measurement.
{"formula": "MgS2O7", "space_group": "P-1", "property": "point defect", "of": {"defect": "C on O's site", "site": ["O", "2i", 0.2175, 0.5245, 0.8624]}, "method": {"name": "DD-RSH-CAM supercell at one k-point, with the atoms held where r²SCAN left them after a search in PBEsol, and corrected for its size", "program": "VASP 6.6.1, with our DFT code for the band gap and the permittivities, and pydefect 0.10.1 for the correction", "known_error": "Four deep acceptors' levels were 0.4 to 1.2 eV deeper than measured."}, "notes": ["The remaining notes are on the crystal's structure and ground state.", "The gap in r²SCAN is typically 20 to 30% too narrow, by our tests."], "caution": "Some of these results are doubtful; see the notes after them.", "values": {"host_band_gap_eV": 11.44, "stable_charges": [2, 1, 0, -1, -2], "transition_levels": [{"charges": "+2/+1", "above_valence_band_eV": 4.11, "below_conduction_band_eV": 7.33}, {"charges": "+1/0", "above_valence_band_eV": 5.29, "below_conduction_band_eV": 6.15}, {"charges": "0/-1", "above_valence_band_eV": 5.73, "below_conduction_band_eV": 5.72}, {"charges": "-1/-2", "above_valence_band_eV": 8.9, "below_conduction_band_eV": 2.54}]}, "structure": {"cell": {"a": 4.912, "b": 6.978, "c": 8.241, "alpha": 92.39, "beta": 94.72, "gamma": 105.92}, "sites": [["Mg", "1a", 0, 0, 0], ["Mg", "1h", 0.5, 0.5, 0.5], ["S", "2i", 0.0032, 0.6427, 0.2661], ["S", "2i", 0.3689, 0.7506, 0.811], ["O", "2i", 0.0885, 0.8072, 0.1643], ["O", "2i", 0.1597, 0.3208, 0.6034], ["O", "2i", 0.159, 0.8596, 0.8199], ["O", "2i", 0.2175, 0.5245, 0.8624], ["O", "2i", 0.2308, 0.5571, 0.3155], ["O", "2i", 0.3969, 0.1894, 0.0633], ["O", "2i", 0.4464, 0.7294, 0.6469]], "relaxed_in": "r²SCAN", "starting_structure": "a calculated one from the Materials Project"}, "ground_state": {"method": "r²SCAN", "program": "our DFT code", "energy_above_hull_meV_per_atom": 0, "magnetic_order": "none"}, "notes_on_the_results": {"notes": ["Charges from +2 to −2 were calculated, in a supercell of 60 atoms whose images lie 9.6 Å apart. There, at one mean-value k-point, away from Γ, VASP relaxed 19 defect structures with PBEsol, and then, with r²SCAN, the best at each charge that the defect held. A relaxation stops, often at its first step in the second functional, once it is predicted to gain under 4 meV more in the first or 8 meV in the second, and that gain is counted. One that runs out of steps may have up to 50 meV left. The size correction (after Kumagai and Oba) uses a static permittivity of 3.8 to 5.1 by axis. Of three sites it is on the one that is lowest at a charge of −2, by 1.62 and 1.71 eV in PBEsol. Its other charges were started only there, and on another site its levels may differ. Of the seven sites that O has, only three were calculated.", "VASP then ran DD-RSH-CAM on five of the defect's structures and on the perfect cell, with the atoms held. Those are the states that were stable in r²SCAN or might become so, and the hybrid hasn't tested any other charge. The valence-band top is the perfect cell's highest level, moved by r²SCAN's step from its k-point to the true top, and the gap of 11.4 eV is DD-RSH-CAM's by our DFT code. DD-RSH-CAM's share of exact exchange falls from 100% at short range to 45% at long range, which is the inverse of the crystal's electronic permittivity, and is half way between at 0.3 Å.", "As the Fermi level rises through the gap, the defect's charge goes from +2 to +1, then 0, then −1, then −2. (+2/+1) lies 4.11 eV above the valence-band top and 7.33 eV below the conduction-band bottom. (+1/0) lies 5.29 eV above the valence-band top and 6.15 eV below the conduction-band bottom. (0/−1) lies 5.73 eV above the valence-band top and 5.72 eV below the conduction-band bottom. (−1/−2) lies 8.90 eV above the valence-band top and 2.54 eV below the conduction-band bottom.", "Counting from the valence-band top, the study from r²SCAN's energies, in HSE06's gap of 7.9 eV, has (+2/+1) at 1.78 eV; (+1/0) at 2.79 eV; (0/−1) at 4.42 eV; (−1/−2) at 6.37 eV. That puts (+2/+1) 6.08 eV, (+1/0) 5.07 eV, (0/−1) 3.44 eV and (−1/−2) 1.49 eV below HSE06's conduction-band bottom.", "At a charge of −2, it has 2 S at 1.60 Å, where O had 2 S at 1.64 Å. At a charge of −1, with one unpaired electron and 69% of the atoms' spin on one C, it has 2 S at 1.68 Å, where O had 2 S at 1.64 Å. At a charge of 0, it has 1 O at 1.15 Å, where O had 2 S at 1.64 Å (of which 2 S are now 2.82 to 2.87 Å away), and lies 2.0 Å off the site, and one S atom has moved 1.5 Å off its site. At a charge of +1, with one unpaired electron and 77% of the atoms' spin on one C, one O and one S, it has 1 O at 1.17 Å, where O had 2 S at 1.64 Å (of which 2 S are now 1.93 to 3.24 Å away), and lies 0.9 Å off the site, and one S atom has moved 1.8 Å away from the defect's site. At a charge of +2, it has 1 O at 1.13 Å, where O had 2 S at 1.64 Å (of which 2 S are now 1.96 to 3.45 Å away), and lies 1.0 Å off the site, and one S atom has moved 1.9 Å away from the defect's site.", "At a charge of +2, DD-RSH-CAM leaves a force of 3.4 eV/Å, net of any in the perfect cell, on an atom, so that state might gain up to some tenths of an eV by relaxing.", "At a charge of 0 it has moved so far that it is really an interstitial beside a vacancy. Only the nearest neighbours are listed, so longer bonds may be left out.", "In the study in r²SCAN, the last electron at a charge of −1 and −2 is bound hardly more deeply, if at all, than one that traps itself in the perfect crystal, which gains 3.31 eV with its self-interaction avoided. So it may belong or pass to the host, and those charges may not be stable. In our tests on nine oxides of Zn, Cd or main-group metals, DD-RSH-CAM's gap was always wider than the measured one, by 0.7 eV on average. So this gap may be too wide, and levels may lie nearer one edge or both than is given."]}, "run_times": {"this_property": ["Our DFT code, r²SCAN DFPT permittivity and Born charges with their ground state (20 atoms, 40 k-points, further k-points of its own for the field's response): 28 s on 16 vCPUs (Intel Xeon).", "Our DFT code, RPA@r²SCAN dielectric matrix at one q-point with its ground state (20 atoms, 4 k-points, 1,127 empty bands, 150 eV screening cutoff): 20 s on 16 vCPUs (AMD EPYC).", "Our DFT code, DD-RSH-CAM single point (20 atoms, 24 k-points): 68 s on 16 vCPUs (AMD EPYC).", "Our DFT code, r²SCAN single point (20 atoms, 40 k-points): 12 s on 4 vCPUs (Intel Xeon 6975P-C).", "Our DFT code, HSE06 single point (20 atoms, 24 k-points): 55 s on 16 vCPUs (Intel Xeon).", "Our DFT code, r²SCAN single point with band energies (20 atoms, 72 k-points, bands at 4 k-points): 14 s on 4 vCPUs (AMD EPYC 9R45).", "Our DFT code, r²SCAN DFPT Γ-point phonons, permittivity and Born charges with their ground state (20 atoms, 40 k-points, further k-points of its own for the field's response): 4 s on one H100 GPU.", "pydefect, finite-size charge corrections, 25 runs: 1 to 4 s each on 4 vCPUs, summing to 55 s.", "Its runs, timed or not, include those on the perfect crystal, and the semilocal search for the defect's structures."]}}